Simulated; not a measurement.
{"formula": "CdCrF5", "space_group": "C2/c", "property": "magnetic ground state among collinear orders", "method": {"name": "r²SCAN+U (U = 1 eV on Cr)", "program": "dft", "known_error": "On oxides and halides with a U in our tests, it told rightly whether a magnet has a net moment or is an antiferromagnet in 158 of 184, missed measured ordered moments by 0.3 μB on average, and gave an order to 10 of 11 that really have none. Its competing phases and elements may have used any of our builds. Put on one zero, their energies agreed within 0.13 meV per atom in nine of ten, but about one magnetic run in fifty ended in another state."}, "notes": ["The moments are spins alone, and a site's is that within a sphere whose radius is about 0.4 of its atom's shortest bond.", "In our tests on five chlorides and bromides, the gap in r²SCAN with a U was up to 1.5 eV too narrow. We have tested no fluoride, whose gap may be several eV too narrow."], "caution": "Some of these results are doubtful; see the notes after them.", "structure": {"cell": {"a": 8.871, "b": 6.428, "c": 7.499, "beta": 115.03}, "sites": [["Cd", "4e", 0, 0.4574, 0.25], ["Cr", "4a", 0, 0, 0], ["F", "4e", 0, 0.0744, 0.25], ["F", "8f", 0.019, 0.2942, 0.9758], ["F", "8f", 0.2325, 0.0312, 0.6223]], "relaxed_in": "r²SCAN+U (U = 1 eV on Cr)", "starting_structure": "a guess, made by putting other elements into another crystal's structure, and relaxing or resizing it with learned potentials"}, "values": {"magnetic_order": "antiferromagnetic", "kind_of_order_is_decided_in_this_method": true, "net_moment_μB_per_formula_unit": 0.0, "site_moments_μB": {"Cr": [2.38, -2.38]}, "list_of_orders": [{"order": "the ground state's order (spins opposed in all of the Cr–Cr pairs at 3.75 Å, half at 5.48 Å and none at 6.43 Å)", "energy_meV_per_magnetic_atom": -2.2}, {"order": "spins opposed in all of the Cr–Cr pairs at 3.75 Å, half at 5.48 Å and all at 6.43 Å", "energy_meV_per_magnetic_atom": -2.1}, {"order": "spins opposed in half of the Cr–Cr pairs at 3.75 Å, 1/4 at 5.48 Å and none at 6.43 Å", "energy_meV_per_magnetic_atom": -0.9}, {"order": "spins opposed in half of the Cr–Cr pairs at 3.75 Å, 3/4 at 5.48 Å and none at 6.43 Å", "energy_meV_per_magnetic_atom": -0.6}, {"order": "parallel spins", "energy_meV_per_magnetic_atom": 0}]}, "ground_state": {"method": "r²SCAN+U", "program": "dft", "energy_above_hull_meV_per_atom": 26}, "notes_on_the_results": {"notes": ["By their coarse meshes of k-points, the list's energies can be several meV off.", "Spins are opposed in all of the Cr–Cr pairs at 3.75 Å. The spins form alternating (001) layers, 3.4 Å apart. The pairs that F bridges at over 140° are Cr–F–Cr at 3.75 Å (151°), all opposed.", "This is the lowest state found from nine collinear starts. The list's distances and energies, per Cr, are from rougher runs with fewer k-points, on the structure relaxed from parallel spins. With the full k-points, and relaxed only where that promised a gain, this state lies 2.1 meV per Cr below parallel spins. Relaxing this order promised next to no gain, so its structure is the one to which the parallel start relaxed. In rougher runs, whose k-points may differ, another magnetic order lies only 2.8 meV per Cr above the one that is given, and has a gap in r²SCAN+U that is about 0.4 eV narrower. The list leaves out further states, from +0.3 up."]}}